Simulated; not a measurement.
{"formula": "Na2LuMoO4(PO4)", "space_group": "Ibca", "property": "point defect", "of": {"defect": "Lu vacancy"}, "method": {"name": "HSE06 supercell at one k-point, with the atoms held where r²SCAN left them after a search in PBEsol, and corrected for its size", "program": "VASP 6.6.1, with our DFT code for the band gap and the permittivities, and pydefect 0.10.1 for the correction", "known_error": "This sort of defect wasn't checked systematically, but donors' levels deeper than 0.1 eV were 0.3 eV from measured ones on average, and anion vacancies' 0.5 eV; it binds localised holes less deeply than our study in r²SCAN, by up to 2 eV in the widest gaps."}, "notes": ["Charges from +3 to −3 were calculated, in a supercell of 104 atoms whose images lie 11.3 Å apart. There, at one mean-value k-point, away from Γ, VASP relaxed 56 defect structures with PBEsol, and then, with r²SCAN, the best at each charge that the defect held. A relaxation stops, often at its first step in the second functional, once it is predicted to gain under 4 meV more in the first or 8 meV in the second, and that gain is counted. One that runs out of steps may have up to 50 meV left. The size correction (after Kumagai and Oba) uses a static permittivity of 6 to 26 by axis.", "VASP then ran HSE06 on six of the defect's structures and on the perfect cell, with the atoms held. Those are the states that were stable in r²SCAN or might become so, and the hybrid hasn't tested any other charge. The valence-band top is the perfect cell's highest level, moved by r²SCAN's step from its k-point to the true top, and the gap of 5.7 eV is HSE06's by our DFT code.", "Each charge's spin was chosen at a k-point that splits degenerate levels, and in PBEsol unless another came close there, so a higher one may be the true one. Only the nearest neighbours are listed, so longer bonds may be left out.", "The remaining notes are on the crystal's structure and ground state.", "In a wide-gap oxide of Ti, V, Nb, Ta, Mo or W, the gap in r²SCAN is typically 0 to 15% below the measured edge of absorption, by our tests."], "caution": "Some of these results are doubtful; see the notes after them.", "structure": {"cell": {"a": 6.772, "b": 11.962, "c": 17.936}, "sites": [["Na", "16f", 0.0077, 0.0588, 0.1536], ["Lu", "8d", 0.25, 0.3207, 0], ["Mo", "8e", 0, 0.25, 0.3239], ["P", "8d", 0.25, 0.0676, 0], ["O", "16f", 0.0387, 0.1296, 0.7701], ["O", "16f", 0.0728, 0.1482, 0.0069], ["O", "16f", 0.214, 0.2278, 0.3802], ["O", "16f", 0.2402, 0.009, 0.5684]], "relaxed_in": "r²SCAN", "starting_structure": "a calculated one from the Materials Project"}, "values": {"host_band_gap_eV": 5.71, "stable_charges": [2, 1, -3], "further_charges_may_be_stable": true, "transition_levels": [{"charges": "+2/+1", "above_valence_band_eV": 0.85, "below_conduction_band_eV": 4.86}, {"charges": "+1/-3", "above_valence_band_eV": 2.05, "below_conduction_band_eV": 3.66}]}, "ground_state": {"method": "r²SCAN", "program": "our DFT code", "energy_above_hull_meV_per_atom": 19, "magnetic_order": "none"}, "notes_on_the_results": {"notes": ["As the Fermi level rises through the gap, the defect's charge goes from +2 to +1, then −3. (+2/+1) lies 0.85 eV above the valence-band top and 4.86 eV below the conduction-band bottom. (+1/−3) lies 2.05 eV above the valence-band top and 3.66 eV below the conduction-band bottom. It takes more than one electron at once (negative U), and there the charge 0 lies 0.41 eV higher, −1 lies 0.15 eV higher and −2 lies 0.12 eV higher.", "Counting from the valence-band top, the study from r²SCAN's energies, in the same gap, has (+2/+1) at 1.04 eV; (+1/−2) unsettled at 1.66 eV; (−2/−3) at 3.03 eV. That study's energy at a charge of −2 isn't plain r²SCAN's, whose self-interaction tends to spread a carrier. The trapped hole's energy is taken from its orbital, as calculated in the same structure without that carrier.", "At a charge of −3, one Na atom nearby moves 1.2 Å towards the site, and then has 5 O at 2.21 to 2.69 Å, while 3 other Na atoms move 0.7 to 1.2 Å towards the site. At a charge of +1, with two unpaired electrons and 95% of the atoms' spin on two O, one Na atom nearby moves 1.2 Å towards the site, and then has 4 O at 2.37 to 2.52 Å, while 4 other Na atoms move 0.7 to 1.0 Å, and two O have formed a bond of 1.23 Å. At a charge of +2, with one unpaired electron and 81% of the atoms' spin on two O, one O atom nearby moves 1.4 Å, and then has 1 O at 1.22 Å, while 5 other O atoms move 0.8 to 1.2 Å.", "At a charge of +1, HSE06 leaves a force of 1.9 eV/Å, net of any in the perfect cell, on an atom, so that state might gain up to some tenths of an eV by relaxing. With self-interaction taken out, the study in r²SCAN traps a hole 3.03 eV from the valence-band top, at a charge of −2. Methods can differ by half an eV or more on such a carrier, even on one structure.", "At a charge of +3, +1 and −1 at least one starting structure didn't settle, or rearranged the whole cell, and is left out. At a charge of −1 or above, the vacancy's holes can bond the anions around it in many ways. So further starting structures brought those anions together, or moved one towards the empty site. The most promising new structures, if any, were also relaxed in r²SCAN, and count where it finds them clearly lower. A still lower one isn't ruled out.", "The study in r²SCAN has these doubts, which the hybrid hasn't tested. With the Fermi level at the conduction-band bottom, Na on Lu's site and a distant vacancy of Na together cost 1.4 eV less, so there this vacancy may turn into such a pair.", "In the study in r²SCAN, the last hole at a charge of +2 is bound hardly more deeply, if at all, than one that traps itself in the perfect crystal, which gains 0.95 eV with its self-interaction avoided. So it may belong or pass to the host, and that charge may not be stable. In such a compound of Mo, HSE06's gap may be too wide as well as too narrow, and the levels' depths err with it."]}, "run_times": {"this_property": ["Our DFT code, r²SCAN single point (52 atoms, 16 k-points): 37 s on 4 vCPUs (Intel Xeon).", "Our DFT code, HSE06 single point with band energies (52 atoms, 16 k-points, bands at 2 k-points): 4.6 min on 32 vCPUs (Intel Xeon).", "Our DFT code, r²SCAN single point with band energies (52 atoms, 45 k-points, bands at 4 k-points): 22 s on 16 vCPUs (Intel Xeon).", "Our DFT code, r²SCAN DFPT Γ-point phonons, permittivity and Born charges with their ground state (52 atoms, 16 k-points, further k-points of its own for the field's response): 9.2 min on 16 vCPUs (Intel Xeon).", "pydefect, finite-size charge corrections, 77 runs: 2 to 5 s each on 4 vCPUs, summing to 3.8 min.", "Its runs, timed or not, include those on the perfect crystal, and the semilocal search for the defect's structures."]}}